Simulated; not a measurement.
{"fragment": "SiH3SiHSiH3", "formula": "Si3H7", "covered_by": "Si*, 21 in the cell, or 16.9 a nm²", "face": "tetragonal MoSi₂(112)", "about": "Part of a network of reactions for the thermal atomic layer deposition of MoSi2 on itself. The slab was cut from the crystal at rev-vdW-DF2's lattice (a = 3.215, c = 7.867 Å), and is 8.3 Å thick, with its lowest 57% of atoms held and Si outermost. In rev-vdW-DF2 it had the lowest surface energy of 19 endings of 9 low-index faces that aren't polar, each in its smallest cell, at chemical potentials midway between those of the film's equilibria with its two neighbouring solids. In rev-vdW-DF2's tests of this slab with Cl, CO and an adatom, a finer k-mesh than the energies' moved an energy of adsorption by up to 0.02 eV (1.8%), a wider cell (where the site was the same) by 0.03 eV (2.3%), and more held layers by 0.09 eV (7.4%), where the percentages are of those energies' mean size. Its outer atoms shift off their symmetric places, in patterns that lie within 0.02 eV a cell of one another. The film is taken to be this form of the crystal, though it may grow in another, or be amorphous.", "method": "Plane-wave PAW DFT in our DFT code. rev-vdW-DF2 made the structures and vibrations, from starts that learned potentials proposed, and r²SCAN+rVV10, optB88-vdW and RPBE are single points on those structures. optB88-vdW is close kin to rev-vdW-DF2, so their agreement shows little. RPBE has no dispersion, so it binds large fragments too weakly, to the slab and to each other. A star marks what is adsorbed. Energies are electronic, with no zero-point energy unless they say so. PET-MAD ran with D3 dispersion. The slab is Mo24Si60, with its lowest 48 atoms held, in a cell of 1.24 nm² by 30 Å, with a dipole correction. Its k-mesh is 2×2 shifted for structures and 3×3 for energies, which are extrapolated from a Gaussian smearing of 0.2 eV. Each energy had a search for lower electronic states. rev-vdW-DF2's also tested for a magnet, and the other methods have spin only where it found one. In a bond or a structure the slab's atoms are marked (s) and the layer's (l), and z is from the slab's highest atom under the layer alone. Atoms count as bonded within 1.22 times the sum of their covalent radii plus 0.1 Å, and hollows of different stacking aren't told apart. Wavenumbers are with the slab held still, so by the reduced mass the stretch of a bond to one of its atoms is too low, by up to about half where that atom is much the lighter. The layer is held still too, so the stretch of a heavy atom's bond to one of its light atoms can be several times too low. The layer serves as the surface. Its atoms stay near their places in the lowest arrangement found in which all touch the slab, and none of the slab's moves by over about 1.8 Å. Each energy is taken against that layer alone. Whatever the equation names is added to the whole layer. Whether such a layer would form, or last at a process's temperature, isn't tested here.", "the_layer_alone_in_rev-vdW-DF2": {"copies_by_their_bonds": {"Si to 1 Si": 10, "Si to 1 Mo and 2 Si": 5, "Si to 1 Mo and 3 Si": 2, "no bond to the slab": 2, "Si to 1 Mo and 1 Si": 1, "Si to 1 Mo and 4 Si": 1}, "contacts_of_bonding_length_between_copies": {"Si–Si": 33}, "it_rebuilds_the_face": "It moves atoms of the slab by up to about 1.6 Å."}, "known_errors": ["Against 9 binding energies of H, O and small molecules on Ru, Rh and Ir, derived from measurements, the mean absolute error was 0.33 eV (29% of the mean size) in rev-vdW-DF2, 0.49 (43%) in r²SCAN+rVV10, 0.33 (29%) in optB88-vdW and 0.29 (25%) in RPBE. In rev-vdW-DF2, all of them were too strong. RPBE's error is mostly that of NH₃ and two alkanes, which it binds too weakly or not at all. In rev-vdW-DF2, 7 differences between them of over 0.2 eV (0.61 on average) were 25% off, and 100% had the right sign. So rev-vdW-DF2 missed our pass mark (0.2 eV and 25%, with differences under 50% off and 85% right in sign). Trends between faces are barely tested. No measured case had a halogen, a precursor or a large ligand, or was on Mo or a compound.", "That check is of clean faces. Among spectators only two values were checked, water's binding among O on Ru and CO's barrier to burning among O on Rh (with 0.44 of a layer, against the measured 0.5), and the mean absolute error was 0.18 eV (20% of the mean size) in rev-vdW-DF2, 0.33 (37%) in r²SCAN+rVV10, 0.18 (21%) in optB88-vdW and 0.27 (30%) in RPBE. These are too few for a pass.", "A lower arrangement may exist. A fragment that is no step's reactant has seldom had such a start.", "Of 161 random states and tops on covered faces, a search twice as long from another seed found one lower by over 0.1 eV for 29 (18%), by 1.12 eV at most, and only a higher one for 25. It found one for 1 of the 2 that had none.", "In 14 random cases with no spin in the narrower cells, VASP's r²SCAN+rVV10 gave the saddles' heights over their two ends within 0.008 eV of this program's on average (1.0% of their mean size), and 0.04 eV at worst."], "search": "The learned potential PET-MAD relaxed 112 starts, and then 64 changes to the lowest. Another learned potential relaxed the lowest again, with more starts. DFT relaxed 4 of the proposed structures.", "reaction": "3 SiH4(g) → SiH3SiHSiH3* + 2.5 H2(g)", "its_energy_eV": {"covered": {"rev-vdW-DF2": -1.16, "r²SCAN+rVV10": -1.23, "optB88-vdW": -1.17, "RPBE": -0.04, "range": "1.19 eV, 132% of their mean size (0.07 eV without RPBE)", "signs": "agree"}, "clean": {"rev-vdW-DF2": -1.08, "r²SCAN+rVV10": -1.09, "optB88-vdW": -1.12, "RPBE": -0.27}}, "rise_from_the_clean_face_eV": {"rev-vdW-DF2": -0.07, "r²SCAN+rVV10": -0.13, "optB88-vdW": -0.06, "RPBE": 0.23, "range": "0.36 eV, 294% of their mean size (0.07 eV without RPBE)", "signs": "differ, but only by RPBE's"}, "in_rev-vdW-DF2": {"bonded": "Si to 1 Si", "bonded_on_the_clean_face": "Si to 1 Si", "bonds_to_the_slab_Å": {"Si5–Si(l)": [2.36]}, "own_bonds_Å": {"Si1–H2": 1.49, "Si1–H3": 1.5, "Si1–H4": 1.5, "Si1–Si5": 2.36, "Si5–H6": 1.51, "Si5–Si7": 2.36, "Si7–H8": 1.5, "Si7–H9": 1.5, "Si7–H10": 1.5}, "bader_charge_e": -0.01, "bader_charges_e": {"Si1": 1.97, "Si5": 0.6, "Si7": 1.92}, "work_function_eV": {"the_layer_alone": 4.61, "with_it": 4.44}, "wavenumbers_cm-1": "45 57 65 95 104 116 141 192 226 390 422 429 486 487 534 639 664 811 839 887 899 901 908 2060 2114 2122 2134 2138 2144 2151", "structure_Å": "Si1 0.00 0.00 4.61; H2 0.06 -1.45 4.24; H3 -0.14 0.12 6.10; H4 -1.20 0.64 3.97; Si5 2.01 1.08 4.02; H6 3.02 0.50 4.99; Si7 1.94 3.37 4.57; H8 1.36 4.21 3.47; H9 1.08 3.55 5.78; H10 3.31 3.88 4.87; Si(l) 2.95 0.50 1.93"}, "doubts": ["Some of these results are doubtful; see the notes after them."], "notes_on_the_results": {"doubts": ["SiH3SiHSiH3* moves distant atoms of the slab or the layer by up to 0.57 Å, so its energy may include a change of the face itself."]}, "run_times": ["a search for a fragment's layers with the learned potential PET-MAD (113 atoms): 2,237 s on 16 vCPUs (AMD EPYC).", "anneals by molecular dynamics, and relaxations with a learned potential, and not DFT (105 atoms): 147 s on one shared H100.", "relaxations with a learned potential, and not DFT, 2 runs (105 to 115 atoms): 1 to 23 s each on one shared H100.", "rev-vdW-DF2 relaxation of a slab in our DFT code, 9 runs (105 to 115 atoms): 78 to 547 s each on 16 vCPUs (AMD EPYC, Intel Xeon).", "rev-vdW-DF2 single point on a slab in our DFT code, with a search for lower electronic states, 6 runs (105 to 115 atoms): 32 to 846 s each on 16 vCPUs (AMD EPYC, Intel Xeon).", "a search for a fragment's poses with the learned potential PET-MAD (115 atoms): 563 s on 16 vCPUs (Intel Xeon).", "r²SCAN+rVV10 single point on a slab in our DFT code, with a search for lower electronic states, 3 runs (105 to 115 atoms): 129 to 418 s each on 16 vCPUs (AMD EPYC, Intel Xeon).", "optB88-vdW single point on a slab in our DFT code, with a search for lower electronic states, 3 runs (105 to 115 atoms): 58 to 156 s each on 16 vCPUs (AMD EPYC, Intel Xeon).", "RPBE single point on a slab in our DFT code, with a search for lower electronic states, 3 runs (105 to 115 atoms): 64 to 89 s each on 16 vCPUs (Intel Xeon).", "rev-vdW-DF2 force constants of an adsorbate by finite differences in our DFT code, 2 runs (115 atoms): 431 to 449 s each on 16 vCPUs (AMD EPYC)."]}